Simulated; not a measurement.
{"formula": "RbK2AgBr5", "space_group": "Cmc2_1", "property": "orbital make-up of the electronic states", "method": {"name": "r²SCAN+rVV10, with Löwdin's projections of the states", "program": "our DFT code", "known_error": "In our tests on 61 crystals, our DFT code and VASP agreed within 0.05 eV on a centre and 1 point on a share nine times in ten, but another choice of orbitals often changes a share by 10 to 60% of itself, and typically moves a centre by 0.1 eV, or by 0.3 for an early metal's d and 0.7 for a metal's p."}, "notes": ["Our DFT code projects the states on free atoms' orbitals, made orthogonal by Löwdin's method, and our own script averages over energy, so counts and shares are approximate.", "A shell's centre is the mean energy of the middle 80% of its filled states, over all its element's atoms, and its marks are the means around their 10% and 90% points. Its count includes its share of the bonds, so a formally empty shell has one too.", "Energies are from the valence-band top, and states are counted down to −12 eV, or −17 for Rb 4p, K 3p and Br 4p. A shell may have gaps between its marks, so its centre is a mean and needn't be a level. Weight in a distant band can pull a mark far out, and the centre too.", "The shares of the highest filled and the lowest empty state are means over any states that are degenerate with them. Those within 0.3 eV can differ, since a flatter band nearby can outweigh that state.", "The rest of the states lies in shells that aren't named, such as most elements' outer s, or in no orbital, as between the atoms. Most metals' empty p shells aren't projected on, so their neighbours' counts and shares take in part of that weight.", "These states are calculated without spin–orbit coupling, which would split Br 4p and Rb 4p.", "The remaining notes are on the crystal's structure and ground state.", "A non-collinear magnetic order, of which none was calculated, may be lower.", "r²SCAN+rVV10 can choose the wrong magnetic order, or give one to a crystal that really has none."], "caution": "The crystal's structure or ground state is in some doubt; see the notes after the results.", "values": {"filled_shells": {"Rb 4p": {"electrons_per_atom": 6.0, "centre_eV": -9.78, "lower_mark_eV": -9.8, "upper_mark_eV": -9.7}, "K 3p": {"electrons_per_atom": 6.0, "centre_eV": -12.47, "lower_mark_eV": -12.6, "upper_mark_eV": -12.3}, "Ag 4d": {"electrons_per_atom": 9.7, "centre_eV": -3.26, "lower_mark_eV": -4.1, "upper_mark_eV": -1.2}, "Br 4p": {"electrons_per_atom": 5.6, "centre_eV": -1.63, "lower_mark_eV": -3.4, "upper_mark_eV": -0.7}}, "shares_within_0.3_eV_of_the_valence_band_top_percent": {"Br 4p": 78, "Ag 4d": 20, "the rest": 2}, "shares_within_0.3_eV_of_the_conduction_band_bottom_percent": {"Br 4p": 72, "Ag 4d": 26, "the rest": 2}, "shares_of_the_highest_filled_state_percent": {"Br 4p": 77, "Ag 4d": 21, "the rest": 2}, "shares_of_the_lowest_empty_state_percent": {"Br 4p": 72, "Ag 4d": 26, "the rest": 3}}, "structure": {"cell": {"a": 4.593, "b": 19.563, "c": 13.176}, "sites": [["Rb", "4a", 0, 0.2192, 0], ["K", "4a", 0, 0.0978, 0.3258], ["K", "4a", 0, 0.1302, 0.714], ["Ag", "4a", 0, 0.477, 0.5733], ["Br", "4a", 0, 0.0477, 0.9688], ["Br", "4a", 0, 0.2687, 0.3103], ["Br", "4a", 0, 0.354, 0.6513], ["Br", "4a", 0, 0.3915, 0.0167], ["Br", "4a", 0, 0.4816, 0.2633]], "relaxed_in": "r²SCAN+rVV10", "starting_structure": "a calculated one from the Alexandria database"}, "ground_state": {"method": "r²SCAN+rVV10", "program": "our DFT code", "energy_above_hull_meV_per_atom": 67, "magnetic_order": "antiferromagnetic"}, "notes_on_the_results": {"notes": ["The highest energy at which Rb 4p holds most of the states is −9.67 eV, and the next band begins 5.15 eV above that. The highest energy at which K 3p holds most of the states is −12.27 eV, and the next band begins 2.40 eV above that.", "The remaining notes are on the crystal's structure and ground state.", "In r²SCAN+rVV10, a gap as narrow as this crystal's is often half the real one, or less."]}, "run_times": {"this_property": ["Our DFT code, r²SCAN+rVV10 single point with density of states (36 atoms, 36 k-points, 210-point k-mesh for the density of states, spin-polarised): 32 min on 16 vCPUs (Intel Xeon)."]}}